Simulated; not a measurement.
{"formula": "Y3Rh9Ga3Si2", "space_group": "P-62m", "property": "relaxed structure and formation energy", "method": {"name": "r²SCAN", "program": "dft", "known_error": "On alloys and other crystals with few anions or none in our tests, it missed measured formation enthalpies by 0.05 eV per atom and volumes by 1.5% on average. Its competing phases and elements may have used any of our builds. Put on one zero, their energies agreed within 0.13 meV per atom in nine of ten, but about one magnetic run in fifty ended in another state."}, "notes": ["A learned potential took the relaxation's first steps, and DFT finished it. No distortion of lower symmetry was looked for, except any that an order of spins or orbitals brings, so the crystal may be unstable against one.", "The hull is built from a list of measured and predicted phases of these elements, in the same method. Most of those were relaxed by a learned potential and then loosely by DFT, which in a few left the potential's cell as it was.", "In our tests the cohesive energies of 22 transition metals missed by 0.4 eV per atom on average, and a compound carries its elements' errors in proportion.", "The states at the Fermi level are averaged over about 0.1 eV.", "A label such as Rh1 counts that element's sites, in the structure's order.", "The formation energy is relative to hcp Y (ferromagnetic in r²SCAN, unlike the real metal; the moments lower that metal by about 40 meV per Y atom), fcc Rh, α-Ga and diamond Si.", "Our list of phases has no other structure of this formula, so none was compared."], "values": {"formation_energy_eV_per_atom": -0.944, "energy_above_hull_meV_per_atom": 0, "cohesive_energy_eV_per_atom": 5.6, "band_gap_eV": 0.0, "states_at_fermi_level_per_eV_per_atom": 0.39, "unenhanced_sommerfeld_coefficient_mJ_per_K2_per_mol_of_atoms": 0.91, "density_g_per_cm3": 9.07, "volume_Å3_per_atom": 15.7, "magnetic_order": "none", "dimensions_of_bonding": 3, "is_polar": false, "nearest_neighbours_Å": {"Rh–Si": 2.37, "Rh–Ga": 2.6, "Y–Rh": 2.8}, "neighbours": {"Y": "10 Rh (2 at 2.80 and 8 at 3.06 Å), 2 Si at 2.97 Å and 2 Y at 3.28 Å", "Rh1": "4 Ga at 2.60 Å, 4 Rh (2 at 2.72 and 2 at 2.96 Å) and 2 Y at 2.80 Å", "Rh2": "2 Si at 2.37 Å (88° apart), 2 Ga at 2.67 Å, 4 Rh (3 at 2.96 and 1 at 2.99 Å) and 4 Y at 3.06 Å", "Ga": "8 Rh (4 at 2.60 and 4 at 2.67 Å) [cube]", "Si": "6 Rh at 2.37 Å and 3 Y at 2.97 Å"}, "shortest_distances_of_other_pairs_Å": {"Ga–Ga": 3.28, "Si–Si": 3.28, "Y–Ga": 3.35, "Ga–Si": 3.81}, "lowest_mixture_of_other_formulas": [{"formula": "Y4Rh9Ga5", "space_group": "R-3m", "share_of_atoms": 0.353, "formation_energy_eV_per_atom": -0.886, "structure_is_by_analogy": true}, {"formula": "Y2Rh12Si7", "space_group": "P-3", "share_of_atoms": 0.353, "formation_energy_eV_per_atom": -1.022, "structure_is_from": "Alexandria"}, {"formula": "Y5Rh12Ga7", "space_group": "R-3m", "share_of_atoms": 0.269, "formation_energy_eV_per_atom": -0.878, "structure_is_by_analogy": true}, {"formula": "YRh2", "space_group": "Fd-3m", "share_of_atoms": 0.025, "formation_energy_eV_per_atom": -0.774, "structure_is_from": "the Materials Project"}], "energy_above_that_mixture_meV_per_atom": -15}, "structure": {"cell": {"a": 9.693, "c": 3.281}, "sites": [["Y", "3f", 0.3965, 0, 0], ["Rh", "3g", 0.1623, 0, 0.5], ["Rh", "6k", 0.178, 0.7028, 0.5], ["Ga", "3f", 0.7663, 0, 0], ["Si", "2c", "1/3", "2/3", 0]], "relaxed_in": "r²SCAN", "before_relaxation": {"source": "a guess, made by putting other elements into another crystal's structure, and relaxing or resizing it with learned potentials", "space_group": "P-62m", "cell": {"a": 9.625, "c": 3.33}, "sites": [["Y", "3f", 0.3973, 0, 0], ["Rh", "3g", 0.1626, 0, 0.5], ["Rh", "6k", 0.1782, 0.7037, 0.5], ["Ga", "3f", 0.768, 0, 0], ["Si", "2c", "1/3", "2/3", 0]]}}, "notes_on_the_results": {"notes": ["The relaxed crystal is itself among the listed phases, one built by analogy with a form of Ho₃Rh₉Sn₃Si₂.", "No lower state came from starting with parallel or opposed spins."]}, "run_times": {"relaxation_and_ground_state": ["The learned potential PET-MAD, first guess at the structure, which DFT may not use (17 atoms): 10 s on 4 vCPUs (Intel Xeon).", "r²SCAN single point, 7 runs (17 atoms): from 19 s (176 k-points, light settings) to 41 s (375 k-points) on 4 vCPUs (AMD EPYC), summing to 3.8 min.", "r²SCAN single point, 5 runs (spin-polarised, light settings): from 26 s (17 atoms, 176 k-points) to 63 s (34 atoms, 88 k-points) on 16 vCPUs (AMD EPYC), summing to 3.7 min.", "r²SCAN relaxation, 2 runs (17 atoms): 20 s (176 k-points, 6 steps) and 20 s (375 k-points, 4 steps) on 16 vCPUs (AMD EPYC).", "r²SCAN single point with band energies (17 atoms, 192 k-points, bands at 108 k-points): 27 s on 16 vCPUs (AMD EPYC).", "Together these used 93 vCPU-minutes."]}}